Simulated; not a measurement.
{"formula": "Y5Zn3", "space_group": "P4/mmm", "property": "relaxed structure and formation energy", "method": {"name": "r²SCAN", "program": "dft", "known_error": "On alloys and other crystals with few anions or none in our tests, it missed measured formation enthalpies by 0.05 eV per atom and volumes by 1.5% on average. Its competing phases and elements may have used any of our builds. Put on one zero, their energies agreed within 0.13 meV per atom in nine of ten, but about one magnetic run in fifty ended in another state."}, "notes": ["A learned potential took the relaxation's first steps, and DFT finished it. No distortion of lower symmetry was looked for, except any that an order of spins or orbitals brings, so the crystal may be unstable against one.", "The hull is built from a list of measured and predicted phases of these elements, in the same method. Most of those were relaxed by a learned potential and then loosely by DFT, which in a few left the potential's cell as it was.", "In our tests the cohesive energies of 22 transition metals missed by 0.4 eV per atom on average, and a compound carries its elements' errors in proportion.", "The states at the Fermi level are averaged over about 0.1 eV.", "A label such as Y1 counts that element's sites, in the structure's order.", "The formation energy is relative to hcp Y (ferromagnetic in r²SCAN, unlike the real metal; the moments lower that metal by about 40 meV per Y atom) and hcp Zn.", "Our list of phases has no other structure of this formula, so none was compared.", "r²SCAN can give a metal moments that are too large, or that the real one lacks, and can choose the wrong order."], "values": {"formation_energy_eV_per_atom": -0.282, "energy_above_hull_meV_per_atom": 20, "cohesive_energy_eV_per_atom": 3.41, "band_gap_eV": 0.0, "states_at_fermi_level_per_eV_per_atom": 0.78, "unenhanced_sommerfeld_coefficient_mJ_per_K2_per_mol_of_atoms": 1.84, "density_g_per_cm3": 5.23, "volume_Å3_per_atom": 25.43, "magnetic_order": "antiferromagnetic", "kind_of_order_is_decided_in_this_method": true, "net_moment_μB_per_formula_unit": 0.0, "dimensions_of_bonding": 3, "is_polar": false, "nearest_neighbours_Å": {"Y–Zn": 3.08}, "neighbours": {"Y1": "8 Zn at 3.08 Å and 6 Y (2 at 3.53 and 4 at 3.57 Å)", "Y2": "4 Zn at 3.08 Å and 9 Y (1 at 3.53, 4 at 3.57 and 4 at 3.67 Å)", "Y3": "4 Zn at 3.08 Å and 9 Y (1 at 3.53, 4 at 3.57 and 4 at 3.67 Å)", "Zn1": "8 Y at 3.08 Å [cube]", "Zn2": "8 Y at 3.08 Å"}, "shortest_distances_of_other_pairs_Å": {"Zn–Zn": 3.53}, "lowest_mixture_of_other_formulas": [{"formula": "Y2Zn", "space_group": "Pnma", "share_of_atoms": 0.75, "formation_energy_eV_per_atom": -0.273, "structure_is_from": "OQMD"}, {"formula": "YZn", "space_group": "Pm-3m", "share_of_atoms": 0.25, "formation_energy_eV_per_atom": -0.385, "structure_is_from": "the Materials Project"}], "energy_above_that_mixture_meV_per_atom": 20}, "structure": {"cell": {"a": 3.574, "c": 15.925}, "sites": [["Y", "1a", 0, 0, 0], ["Y", "2g", 0, 0, 0.2218], ["Y", "2h", 0.5, 0.5, 0.3892], ["Zn", "1b", 0, 0, 0.5], ["Zn", "2h", 0.5, 0.5, 0.1109]], "relaxed_in": "r²SCAN", "before_relaxation": {"source": "a calculated one from the Alexandria database", "space_group": "P4/mmm", "cell": {"a": 3.587, "c": 15.892}, "sites": [["Y", "1a", 0, 0, 0], ["Y", "2g", 0, 0, 0.2224], ["Y", "2h", 0.5, 0.5, 0.3901], ["Zn", "1b", 0, 0, 0.5], ["Zn", "2h", 0.5, 0.5, 0.1117]]}}, "notes_on_the_results": {"notes": ["The relaxed crystal is itself among the listed phases, one from Alexandria."]}, "run_times": {"relaxation_and_ground_state": ["The learned potential PET-MAD, first guess at the structure, which DFT may not use (8 atoms): 15 s on 4 vCPUs (Intel Xeon).", "r²SCAN single point, 16 runs: from 7 s (8 atoms, 196 k-points, light settings) to 90 s (16 atoms, 100 k-points, spin-polarised, light settings) on 4 vCPUs (AMD EPYC), summing to 11 min.", "r²SCAN single point, 7 runs (16 atoms, spin-polarised, light settings): from 17 s (128 k-points) to 49 s (100 k-points) on 16 vCPUs (AMD EPYC), summing to 3.5 min.", "r²SCAN relaxation, 4 runs (spin-polarised): from 23 s (8 atoms, 256 k-points, 4 steps) to 67 s (16 atoms, 256 k-points, 3 steps) on 16 vCPUs (AMD EPYC), summing to 3.0 min.", "r²SCAN single point with band energies (16 atoms, 256 k-points, bands at 167 k-points, spin-polarised): 81 s on 16 vCPUs (AMD EPYC).", "Together these used 2.9 vCPU-hours."]}}